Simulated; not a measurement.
{"formula": "CaFeO(AsO4)", "space_group": "P2_12_12_1", "property": "relaxed structure and formation energy", "method": {"name": "r²SCAN+U (U = 2.5 eV on Fe)", "program": "dft", "known_error": "On oxides and halides with a U in our tests, it missed measured formation enthalpies by 0.03 eV per atom and volumes by 1% on average. Its competing phases and elements may have used any of our builds. Put on one zero, their energies agreed within 0.13 meV per atom in nine of ten, but about one magnetic run in fifty ended in another state."}, "notes": ["The hull is built from a list of measured and predicted phases of these elements, in the same method. Most of those were relaxed by a learned potential and then loosely by DFT, which in a few left the potential's cell as it was.", "The energies of the metals with a U, and of O₂, F₂ and Cl₂, each have a shift that is fitted to measured formation enthalpies.", "A label such as O1 counts that element's sites, in the structure's order.", "The formation energy is relative to fcc Ca, Fe's fitted energy, black As (not its usual form) and O₂'s fitted energy.", "In our tests on oxides, the gap in r²SCAN with a U missed measured ones by 0.5 eV on average, and was about as often too wide as too narrow.", "r²SCAN+U can choose the wrong magnetic order, or give one to a crystal that really has none."], "values": {"formation_energy_eV_per_atom": -2.114, "energy_above_hull_meV_per_atom": 49, "band_gap_eV": 2.37, "gap_is_direct": false, "least_direct_gap_eV": 2.38, "density_g_per_cm3": 4.15, "volume_Å3_per_atom": 12.56, "magnetic_order": "antiferromagnetic", "kind_of_order_is_decided_in_this_method": true, "net_moment_μB_per_formula_unit": 0.0, "dimensions_of_bonding": 3, "is_polar": false, "nearest_neighbours_Å": {"As–O": 1.68, "Fe–O": 1.87, "Ca–O": 2.27}, "neighbours": {"Ca": "8 O at 2.27 to 2.81 Å", "Fe": "6 O at 1.87 to 2.15 Å [FeO₆ octahedron, uneven bonds, angles 81 to 104°]", "As": "4 O at 1.68 to 1.72 Å [AsO₄ tetrahedron, angles 104 to 115°]", "O1": "2 Fe at 1.87 Å (105° apart) and 1 Ca at 2.27 Å", "O2": "1 As at 1.72 Å, 2 Fe at 2.06 and 2.15 Å and 1 Ca at 2.81 Å", "O3": "1 As at 1.68 Å and 2 Ca at 2.43 and 2.45 Å", "O4": "1 As at 1.70 Å, 1 Fe at 2.13 Å (As–O–Fe 121°) and 2 Ca at 2.56 and 2.70 Å", "O5": "1 As at 1.69 Å, 1 Fe at 2.13 Å (As–O–Fe 118°) and 2 Ca at 2.43 and 2.80 Å"}, "shortest_distances_of_other_pairs_Å": {"Fe–Fe": 2.96, "Ca–Fe": 3.41}, "lowest_mixture_of_other_formulas": [{"formula": "Ca2As2O7", "space_group": "P-1", "share_of_atoms": 0.688, "formation_energy_eV_per_atom": -2.371, "structure_is_by_analogy": true}, {"formula": "Fe2O3", "space_group": "R-3c", "share_of_atoms": 0.312, "formation_energy_eV_per_atom": -1.703, "structure_is_from": "the Materials Project"}], "energy_above_that_mixture_meV_per_atom": 49}, "structure": {"cell": {"a": 5.905, "b": 7.614, "c": 8.938}, "sites": [["Ca", "4a", 0.0207, 0.1573, 0.1648], ["Fe", "4a", 0.247, 0.2601, 0.5072], ["As", "4a", 0.0218, 0.6017, 0.6943], ["O", "4a", 0.0097, 0.136, 0.4178], ["O", "4a", 0.0092, 0.9237, 0.9215], ["O", "4a", 0.099, 0.7645, 0.5785], ["O", "4a", 0.231, 0.1332, 0.7194], ["O", "4a", 0.2423, 0.577, 0.8137]], "relaxed_in": "r²SCAN+U (U = 2.5 eV on Fe)", "before_relaxation": {"source": "a calculated one from the Materials Project", "space_group": "P2_12_12_1", "cell": {"a": 5.989, "b": 7.709, "c": 9.044}, "sites": [["Ca", "4a", 0.025, 0.1474, 0.1703], ["Fe", "4a", 0.246, 0.258, 0.5048], ["As", "4a", 0.0188, 0.6112, 0.6853], ["O", "4a", 0.0049, 0.1312, 0.4202], ["O", "4a", 0.0085, 0.9287, 0.9306], ["O", "4a", 0.0865, 0.7739, 0.5662], ["O", "4a", 0.2315, 0.1378, 0.7216], ["O", "4a", 0.246, 0.5955, 0.8031]]}}, "notes_on_the_results": {"notes": ["DFT reaches this structure both by itself and after a learned potential has taken the relaxation's first steps. No distortion of lower symmetry was looked for, except any that an order of spins or orbitals brings, so the crystal may be unstable against one.", "Through its 8 O, Ca shares edges with 2 Ca, 4 Fe and 2 As, and corners with 2 Ca and 3 As. Through its 6 O, Fe shares edges with 4 Ca and 2 Fe, and corners with 4 As. Through its 4 O, As shares edges with 2 Ca, and corners with 3 Ca and 4 Fe.", "No other structure of this formula was found to lie lower.", "Occupations of the d shells' natural orbitals, out of 1 for each spin, with U = 2.5 eV on Fe: Fe, majority 1.00 × 2, 0.99 × 2, 0.98 and minority 0.29, 0.17, 0.16, 0.15, 0.05.", "The band gap is indirect, from the zone-boundary point k = (0.5, 0, 0) to the zone-boundary point k = (0.5, 0.5, 0). The least direct gap lies at the zone-boundary point k = (0.5, 0, 0). Here k is in the reciprocal axes of the conventional cell."]}, "run_times": {"relaxation_and_ground_state": ["The learned potential PET-OMat, first guess at the structure, which DFT may not use (32 atoms): 9 s on 4 vCPUs (Intel Xeon).", "r²SCAN+U single point, 2 runs (32 atoms, 24 k-points, spin-polarised): 30 to 51 s each on 4 vCPUs.", "r²SCAN+U single point, 2 runs (32 atoms, spin-polarised): 36 s (24 k-points) and 36 s (120 k-points) on 16 vCPUs (AMD EPYC).", "r²SCAN+U single point (32 atoms, 120 k-points, spin-polarised): 5 s on one H100 GPU.", "r²SCAN+U relaxation, 3 runs (32 atoms, spin-polarised, 7 steps): from 51 s (16 k-points) to 3.1 min (24 k-points) on 4 vCPUs, summing to 5.0 min.", "r²SCAN+U relaxation (32 atoms, 48 k-points, spin-polarised, 9 steps): 56 s on 16 vCPUs (AMD EPYC).", "r²SCAN+U search for the lowest filling of the orbitals (32 atoms, 8 k-points, spin-polarised, light settings): 48 s on 4 vCPUs (Intel Xeon 6975P-C).", "r²SCAN+U single point, 2 runs (32 atoms, 24 k-points, light settings): 19 s and 30 s (spin-polarised) on 4 vCPUs (AMD EPYC).", "r²SCAN+U single point, 15 runs (spin-polarised, light settings): from 13 s (32 atoms, 24 k-points) to 39 s (64 atoms, 16 k-points) on 16 vCPUs (AMD EPYC), summing to 5.1 min.", "r²SCAN+U single point with band energies, 2 runs (32 atoms, 120 k-points, spin-polarised): 60 s (bands at 10 k-points) and 1.7 min (bands at 76 k-points) on 16 vCPUs (AMD EPYC).", "Together these used 3.2 vCPU-hours and 5 s of an H100."]}}